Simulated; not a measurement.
{"formula": "LiNbO3", "space_group": "R3m", "property": "effective masses", "method": {"name": "r²SCAN without spin–orbit coupling or phonons, as the bare bands' conductivity masses, averaged over each edge's carriers at 300 K", "program": "The DFT code and BoltzTraP2 26.3.1", "known_error": "In our tests against HSE06 with spin–orbit coupling, r²SCAN's mean masses were 8% off for the electrons of 12 semiconductors and 13% off for the holes of nine, which were mostly too light."}, "notes": ["A carrier's mass is the harmonic mean over directions.", "The distance to the next band is the least at one k-point, among the states within 0.1 eV of the edge.", "Coordinates of k are in the reciprocal axes of the conventional cell.", "The remaining notes are on the crystal's structure and ground state.", "In a wide-gap oxide of Ti, V, Nb, Ta, Mo or W, the gap in r²SCAN is typically 0 to 15% below the measured edge of absorption, by our tests."], "structure": {"cell": {"a": 5.523, "c": 7.054}, "sites": [["Li", "3a", 0, 0, 0], ["Nb", "3a", 0, 0, 0.3956], ["O", "9b", 0.1604, 0.8396, 0.184]], "relaxed_in": "r²SCAN", "starting_structure": "a calculated one from the Alexandria database"}, "values": {"electron_mass_mₑ": 1.2, "electron_masses_by_direction_mₑ": {"in the ab plane": 1.2, "along c": 1.1}, "electron_density_of_states_mass_mₑ": 3.2, "effective_density_of_conduction_states_at_300_K_per_cm3": 1.5e+20, "conduction_bottom_at": "near k = (0.14, 0, 0.14)", "distance_to_the_next_conduction_band_eV": 0.0, "hole_mass_mₑ": 1.8, "hole_masses_by_direction_mₑ": {"in the ab plane": 1.5, "along c": 2.9}, "hole_density_of_states_mass_mₑ": 1.8, "effective_density_of_valence_states_at_300_K_per_cm3": 6.1e+19, "valence_top_at": "zone-boundary point k = (0, 0, 1.5)", "distance_to_the_next_valence_band_eV": 0.24}, "ground_state": {"method": "r²SCAN", "program": "dft", "energy_above_hull_meV_per_atom": 102, "magnetic_order": "none"}, "notes_on_the_results": {"notes": ["The remaining notes are on the crystal's structure and ground state.", "The crystal lies 102 meV per atom above another structure of this formula, a measured one (COD 2101175) in space group R3c."]}, "run_times": {"this_property": ["r²SCAN single point with band energies, 6 runs (5 atoms, 128 k-points): from 5 s (bands at 1 k-point) to 14 s (bands at 299 k-points) on 4 vCPUs (Intel Xeon), summing to 66 s.", "BoltzTraP2, band interpolation and Boltzmann transport (5 atoms, 5 bands, 607 irreducible k-points): 14 s on 4 vCPUs (AMD EPYC).", "Together these used 5.3 vCPU-minutes."]}}